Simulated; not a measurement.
{"formula": "TlICl4", "space_group": "Fddd", "property": "spin–orbit splittings at the band edges", "method": {"name": "r²SCAN with spin–orbit coupling", "program": "dft", "known_error": "In our tests on 11 semiconductors with no atom heavier than tellurium, r²SCAN's split-off energies were typically 5% under the measured ones (in Carrier and Wei, arXiv:cond-mat/0403409), while its gaps are usually too narrow, and its spin splittings have had only one test against measurement (Sakano et al., arXiv:1205.3005)."}, "notes": ["The bands, and so the gap, were made self-consistent with spin–orbit coupling, with no atom moved.", "The crystal has an inversion, which with time reversal keeps every level twofold, so no band's spins are split.", "Coordinates of k are in the reciprocal axes of the conventional cell.", "The remaining notes are on the crystal's structure and ground state.", "The gap of a halide in r²SCAN+rVV10 is typically 25 to 35% too narrow, by our tests.", "With spin–orbit coupling a gap in r²SCAN+rVV10 is usually too narrow, so it needn't be nearer the real one than the gap without."], "structure": {"origin_choice": 2, "cell": {"a": 8.964, "b": 12.413, "c": 13.624}, "sites": [["Tl", "8a", 0.125, 0.125, 0.125], ["I", "8b", 0.125, 0.125, 0.625], ["Cl", "32h", 0.0723, 0.3612, 0.0068]], "relaxed_in": "r²SCAN+rVV10", "starting_structure": "a calculated one from the Alexandria database"}, "values": {"r²SCAN_gap_without_the_coupling_eV": 1.94, "r²SCAN_gap_with_the_coupling_eV": 1.84, "valence_top_at": "near k = (0, 0.5, 0)", "conduction_bottom_at": "near k = (0, 0.33, 1)", "valence_spin_splitting_meV": 0, "valence_spin_splitting_coefficient_α_eV_Å": 0, "conduction_spin_splitting_meV": 0, "conduction_spin_splitting_coefficient_α_eV_Å": 0}, "ground_state": {"method": "r²SCAN+rVV10", "program": "dft", "energy_above_hull_meV_per_atom": 60, "magnetic_order": "none"}, "notes_on_the_results": {"notes": ["Without the coupling, neither edge is a threefold level that lies clear of the other bands, so no split-off energy is given."]}, "run_times": {"this_property": ["r²SCAN single point, 2 runs (12 atoms): 6 s (3×3×3 k-mesh) and 11 s (105 k-points) on 4 vCPUs.", "r²SCAN single point with band energies, 2 runs (12 atoms, 3×3×3 k-mesh): 8 s (bands at 66 k-points) and 20 s (bands at 51 k-points) on 16 vCPUs (Intel Xeon).", "r²SCAN single point with band energies (12 atoms, 3×3×3 k-mesh, bands at 17 k-points): 11 s on 4 vCPUs (Intel Xeon).", "r²SCAN+SOC single point with band energies (12 atoms, 3×3×3 k-mesh, with a search for the band edges over many further k-points): 8 s on 16 vCPUs (AMD EPYC).", "Together these used 11 vCPU-minutes."]}}